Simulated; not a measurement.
{"formula": "Sr4Hf3O10", "space_group": "I4/mmm", "property": "core-level binding energy in X-ray photoemission", "of": {"line": "Hf 4f7/2"}, "method": {"name": "HSE06 without the valence electrons' spin–orbit coupling, with a core electron taken out of one atom in a supercell of 136 atoms, and the valence electrons relaxed (ΔSCF)", "program": "dft", "known_error": "In our tests without moments, this calculation in HSE06 put 15 measured lines of elements past Ti too low by 0.4 to 2.8 eV, so only differences between one element's crystals should be set against measurements."}, "notes": ["The hole leaves the supercell charged. The DFT code adds 0.41 eV for its periodic images, with the electrons' permittivity of 3.9 to 4.0 that it gives in r²SCAN.", "Counted from the valence band's top, an energy tells as much of that top as of the atom's charge, and a spectrum that is counted from the Fermi level would lie higher.", "The sites of Hf are numbered as the structure lists them, and a value without a site is the mean over its atoms.", "The energies are the calculation's own, with no measured line to set their scale. In the supercell, the DFT code's search for a lower state of the electrons was off. Satellites, vibrations and surfaces are left out.", "The remaining notes are on the crystal's structure and ground state.", "The gap in r²SCAN is typically 20 to 30% too narrow, by our tests."], "caution": "The crystal's structure or ground state is in some doubt; see the notes after the results.", "structure": {"cell": {"a": 4.112, "c": 29.121}, "sites": [["Sr", "4e", 0, 0, 0.2957], ["Sr", "4e", 0, 0, 0.4303], ["Hf", "2a", 0, 0, 0], ["Hf", "4e", 0, 0, 0.1424], ["O", "4c", 0, 0.5, 0], ["O", "4e", 0, 0, 0.0708], ["O", "4e", 0, 0, 0.2132], ["O", "8g", 0, 0.5, 0.1409]], "relaxed_in": "r²SCAN", "starting_structure": "a calculated one from the Materials Cloud three-dimensional crystals database, as copied in the data set Massive Atomic Diversity"}, "values": {"binding_energy_from_the_valence_band_top_eV": 13.04, "binding_energy_from_the_valence_band_top_by_site_eV": {"Hf1": 13.02, "Hf2": 13.04}, "counted_from": "the valence band's top"}, "ground_state": {"method": "r²SCAN", "program": "dft", "energy_above_hull_meV_per_atom": 30, "magnetic_order": "none"}, "notes_on_the_results": {"notes": ["The same calculation in plain r²SCAN gives a mean of 14.29 eV. Part of that difference is the core's own, and alike in all of the element's crystals.", "The remaining notes are on the crystal's structure and ground state.", "Another structure of this formula, one from the Materials Project in space group Cmce, lies 20 meV per atom below the crystal."]}, "run_times": {"this_property": ["HSE06 single point (17 atoms, 16 k-points): 15 s on 16 vCPUs (AMD EPYC).", "r²SCAN DFPT permittivity and Born charges with their ground state (17 atoms, 49 k-points, 49-point k-mesh for the density and further k-points of its own for the field's response): 17 s on 16 vCPUs (AMD EPYC).", "pydefect, image-charge correction: 2 s on 4 vCPUs (Intel Xeon).", "HSE06 ΔSCF core-level binding energy from a ground state and a spin-polarised core-hole run, 2 runs (136 atoms, 2 k-points): 33 to 56 min each on 32 vCPUs.", "r²SCAN single point (17 atoms, 16 k-points): 7 s on 4 vCPUs (AMD EPYC).", "r²SCAN ΔSCF core-level binding energy from a ground state and a spin-polarised core-hole run, 2 runs (136 atoms, 2 k-points): 2.8 to 3.2 min each on 16 vCPUs (AMD EPYC).", "Together these used 49 vCPU-hours."]}}